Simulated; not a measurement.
{"formula": "CaSiN2", "space_group": "Pbca", "property": "point defect", "of": {"defect": "N vacancy", "site": ["N", "8c", 0.1953, 0.5732, 0.4091]}, "method": {"name": "DD-RSH-CAM supercell at one k-point, with the atoms held where r²SCAN left them after a search in PBEsol, and corrected for its size", "program": "VASP 6.6.1, with our DFT code for the band gap and the permittivities, and pydefect 0.10.1 for the correction", "known_error": "Seven anion vacancies' levels were 0.2 eV from measured ones on average."}, "notes": ["The remaining notes are on the crystal's structure and ground state.", "A real form can lie above another if it is made at high pressure or temperature. DFT can also misrank two forms, as r²SCAN puts rutile above anatase, and hcp Co above bcc.", "The gap in r²SCAN is typically 20 to 30% too narrow, by our tests."], "caution": "Some of these results are doubtful; see the notes after them.", "values": {"host_band_gap_eV": 5.46, "stable_charges": [3, 1, 0, -1], "further_charges_may_be_stable": true, "transition_levels": [{"charges": "+3/+1", "above_valence_band_eV": 1.83, "below_conduction_band_eV": 3.63}, {"charges": "+1/0", "above_valence_band_eV": 4.03, "below_conduction_band_eV": 1.42}, {"charges": "0/-1", "above_valence_band_eV": 4.04, "below_conduction_band_eV": 1.42}]}, "structure": {"cell": {"a": 5.121, "b": 10.196, "c": 14.788}, "sites": [["Ca", "8c", 0.1521, 0.2257, 0.1875], ["Ca", "8c", 0.241, 0.509, 0.5651], ["Si", "8c", 0.1837, 0.23, 0.4373], ["Si", "8c", 0.2272, 0.5163, 0.812], ["N", "8c", 0.0949, 0.5232, 0.2156], ["N", "8c", 0.1486, 0.7231, 0.0354], ["N", "8c", 0.1953, 0.5732, 0.4091], ["N", "8c", 0.2234, 0.1799, 0.8382]], "relaxed_in": "r²SCAN", "starting_structure": "a measured one from the Crystallography Open Database"}, "ground_state": {"method": "r²SCAN", "program": "our DFT code", "energy_above_hull_meV_per_atom": 14, "magnetic_order": "none"}, "notes_on_the_results": {"notes": ["Charges from +3 to −1 were calculated, in a supercell of 128 atoms whose images lie 10.2 Å apart. There, at one mean-value k-point, away from Γ, VASP relaxed 16 defect structures with PBEsol, and then, with r²SCAN, the best at each charge that the defect held. A relaxation stops, often at its first step in the second functional, once it is predicted to gain under 4 meV more in the first or 8 meV in the second, and that gain is counted. One that runs out of steps may have up to 50 meV left. The size correction (after Kumagai and Oba) uses a static permittivity of 10.9 to 17.4 by axis. Of three sites it is on the one that is lowest at a charge of +3, by 0.05 and 0.45 eV in PBEsol. Its other charges were started only there, and on another site its levels may differ. Of the four sites that N has, only three were calculated.", "VASP then ran DD-RSH-CAM on five of the defect's structures and on the perfect cell, with the atoms held. Those are the states that were stable in r²SCAN or might become so, and the hybrid hasn't tested any other charge. The valence-band top is the perfect cell's highest level, moved by r²SCAN's step from its k-point to the true top, and the gap of 5.5 eV is DD-RSH-CAM's by our DFT code. DD-RSH-CAM's share of exact exchange falls from 100% at short range to 22% at long range, which is the inverse of the crystal's electronic permittivity, and is half way between at 0.3 Å.", "As the Fermi level rises through the gap, the defect's charge seems to go from +3 to +1, then 0, then −1. (+3/+1) lies 1.83 eV above the valence-band top and 3.63 eV below the conduction-band bottom. It takes more than one electron at once (negative U), and there the charge +2 lies 0.10 eV higher. (+1/0) lies 4.03 eV above the valence-band top and 1.42 eV below the conduction-band bottom. (0/−1) lies 4.04 eV above the valence-band top and 1.42 eV below the conduction-band bottom.", "Counting from the valence-band top, the study from r²SCAN's energies, in HSE06's gap of 4.7 eV, has (+3/+1) at 1.34 eV; (+1/0) at 3.50 eV; (0/−1) at 3.55 eV. That puts (+3/+1) 3.41 eV, (+1/0) 1.24 eV and (0/−1) 1.19 eV below HSE06's conduction-band bottom.", "At a charge of +3, its 2 nearest Si (at first 1.76 Å away) move about 0.4 Å outwards. At a charge of +1, its 2 nearest Si (at first 1.76 Å away) move about 0.05 Å inwards. At a charge of 0, with one unpaired electron and 65% of the atoms' spin on two Si, two N and one Ca, its 2 nearest Si (at first 1.76 Å away) move about 0.05 Å inwards. At a charge of −1, its 2 nearest Si (at first 1.76 Å away) move about 0.05 Å outwards.", "The study in r²SCAN has these doubts, which the hybrid hasn't tested. With the Fermi level at the conduction-band bottom, Si on N's site and a distant vacancy of Si together cost 2.4 eV less, so there this vacancy may turn into such a pair. A separate search, for the crystal's doping limits, found this defect lower, with a formation energy at the valence-band top of 6.21 eV at a charge of −1, 10.83 eV at −2 and 15.78 eV at −3, though perhaps on another site. So a stable charge or a level may be missing or wrong here.", "The charge 0 is stable by only 0.01 eV, which is within this method's error, so it may not be stable at all.", "The remaining notes are on the crystal's structure and ground state.", "The crystal lies 14 meV per atom above another structure of this formula, one from our own calculations in space group P2_12_12_1."]}, "run_times": {"this_property": ["Our DFT code, r²SCAN DFPT permittivity and Born charges with their ground state (64 atoms, 16 k-points, further k-points of its own for the field's response): 49 s on 16 vCPUs (AMD EPYC).", "Our DFT code, RPA@r²SCAN dielectric matrix at one q-point with its ground state (64 atoms, 2 k-points, 3,221 empty bands, 100 eV screening cutoff): 5.0 min on 16 vCPUs (AMD EPYC).", "Our DFT code, DD-RSH-CAM single point (64 atoms, 8 k-points): 3.9 min on 32 vCPUs (AMD EPYC).", "Our DFT code, DD-RSH-CAM's screened stand-in single point with band energies (64 atoms, 8 k-points, bands at 1 k-point): 3.9 min on 32 vCPUs (AMD EPYC).", "Our DFT code, r²SCAN single point (64 atoms, 16 k-points): 15 s on 16 vCPUs (AMD EPYC).", "Our DFT code, HSE06 single point with band energies (64 atoms, 8 k-points, bands at 1 k-point): 3.4 min on 32 vCPUs (AMD EPYC).", "Our DFT code, r²SCAN single point with band energies (64 atoms, 30 k-points, bands at 4 k-points): 25 s on 16 vCPUs (AMD EPYC).", "Our DFT code, r²SCAN DFPT Γ-point phonons, permittivity and Born charges with their ground state (64 atoms, 16 k-points, further k-points of its own for the field's response): 5.7 min on 16 vCPUs (AMD EPYC).", "pydefect, finite-size charge corrections, 21 runs: 2 to 3 s each on 4 vCPUs, summing to 57 s.", "Its runs, timed or not, include those on the perfect crystal, and the semilocal search for the defect's structures."]}}